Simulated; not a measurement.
{"formula": "RbScSiO4", "space_group": "P2_1/m", "property": "relaxed structure and formation energy", "method": {"name": "r²SCAN", "program": "dft", "known_error": "On oxides and halides in our tests, it missed measured formation enthalpies by 0.07 eV per atom and volumes by 1% on average. Its competing phases and elements may have used any of our builds. Put on one zero, their energies agreed within 0.13 meV per atom in nine of ten, but about one magnetic run in fifty ended in another state."}, "notes": ["A learned potential took the relaxation's first steps, and DFT finished it. No distortion of lower symmetry was looked for, except any that an order of spins or orbitals brings, so the crystal may be unstable against one.", "The hull is built from a list of measured and predicted phases of these elements, in the same method. Most of those were relaxed by a learned potential and then loosely by DFT, which in a few left the potential's cell as it was.", "In our tests the cohesive energies of 22 transition metals missed by 0.4 eV per atom on average, and a compound carries its elements' errors in proportion.", "A label such as O1 counts that element's sites, in the structure's order.", "The formation energy is relative to bcc Rb, hcp Sc (ferromagnetic in r²SCAN, unlike the real metal; the moments lower that metal by about 40 meV per Sc atom), diamond Si and O₂ molecules.", "Our list of phases has no other structure of this formula, so none was compared.", "The gap in r²SCAN is typically 20 to 30% too narrow, by our tests."], "structure": {"cell": {"a": 5.273, "b": 5.561, "c": 7.541, "beta": 109.46}, "sites": [["Rb", "2e", 0.1932, 0.25, 0.4375], ["Sc", "2e", 0.2965, 0.25, 0.968], ["Si", "2e", 0.7499, 0.25, 0.8518], ["O", "2e", 0.9336, 0.25, 0.7179], ["O", "2e", 0.9702, 0.25, 0.0613], ["O", "4f", 0.4614, 0.5253, 0.1666]], "relaxed_in": "r²SCAN", "before_relaxation": {"source": "a calculated one from the Alexandria database", "space_group": "P2_1/m", "cell": {"a": 5.346, "b": 5.656, "c": 7.609, "beta": 108.99}, "sites": [["Rb", "2e", 0.1931, 0.25, 0.4365], ["Sc", "2e", 0.2997, 0.25, 0.9688], ["Si", "2e", 0.7563, 0.25, 0.854], ["O", "2e", 0.9403, 0.25, 0.7196], ["O", "2e", 0.9757, 0.25, 0.0625], ["O", "4f", 0.4551, 0.5273, 0.1638]]}}, "values": {"formation_energy_eV_per_atom": -3.064, "energy_above_hull_meV_per_atom": 69, "cohesive_energy_eV_per_atom": 6.04, "band_gap_eV": 5.03, "gap_is_direct": false, "least_direct_gap_eV": 5.06, "density_g_per_cm3": 3.54, "volume_Å3_per_atom": 14.89, "magnetic_order": "none", "dimensions_of_bonding": 3, "is_polar": false, "nearest_neighbours_Å": {"Si–O": 1.62, "Sc–O": 2.06, "Rb–O": 2.68}, "neighbours": {"Rb": "8 O at 2.68 to 3.23 Å [1 more O at 3.77 Å]", "Sc": "6 O at 2.06 to 2.26 Å [distorted ScO₆ trigonal prism]", "Si": "4 O (2 at 1.62 and 2 at 1.65 Å) [SiO₄ tetrahedron, angles 99 to 118°]", "O1": "1 Si at 1.62 Å, 1 Sc at 2.19 Å (Si–O–Sc 90°) and 3 Rb (1 at 2.88 and 2 at 3.00 Å)", "O2": "1 Si at 1.62 Å, 1 Sc at 2.06 Å (Si–O–Sc 94°) and 1 Rb at 2.68 Å", "O3": "1 Si at 1.65 Å, 2 Sc at 2.12 and 2.26 Å and 2 Rb at 3.19 and 3.23 Å"}, "shortest_distances_of_other_pairs_Å": {"Sc–Si": 2.72, "Sc–Sc": 3.45, "Rb–Si": 3.5, "Rb–Rb": 3.75, "Rb–Sc": 3.76, "Si–Si": 3.97}, "lowest_mixture_of_other_formulas": [{"formula": "Rb3ScSi2O7", "space_group": "P6_3/mmc", "share_of_atoms": 0.619, "formation_energy_eV_per_atom": -2.865, "structure_is_by_analogy": true}, {"formula": "Sc2Si2O7", "space_group": "C2/m", "share_of_atoms": 0.262, "formation_energy_eV_per_atom": -3.441, "structure_is_from": "the Materials Project"}, {"formula": "Sc2O3", "space_group": "Ia-3", "share_of_atoms": 0.119, "formation_energy_eV_per_atom": -3.857, "structure_is_from": "the Materials Project"}], "energy_above_that_mixture_meV_per_atom": 69}, "notes_on_the_results": {"notes": ["Through its 6 O, Sc shares edges with 2 Sc and 2 Si, and corners with 2 Si. Through its 4 O, Si shares edges with 2 Sc, and corners with 2 Sc. That count leaves out Rb.", "No moments survive from a start with parallel spins.", "The band gap is indirect, from a point near k = (0.33, 0, −0.33) to Γ. The least direct gap lies at Γ. Here k is in the reciprocal axes of the conventional cell."]}, "run_times": {"relaxation_and_ground_state": ["The learned potential PET-MAD, first guess at the structure, which DFT may not use (14 atoms): 20 s on 4 vCPUs (Intel Xeon).", "r²SCAN single point, 2 runs (14 atoms): 26 s (54 k-points, spin-polarised) and 27 s (200 k-points) on 4 vCPUs (Intel Xeon).", "r²SCAN relaxation (14 atoms, 54 k-points, 5 steps): 18 s on 16 vCPUs (Intel Xeon).", "r²SCAN single point with band energies (14 atoms, 54 k-points, bands at 114 k-points): 11 s on 16 vCPUs (Intel Xeon).", "r²SCAN single point with band energies (14 atoms, 54 k-points, bands at 33 k-points): 10 s on 4 vCPUs (Intel Xeon).", "Together these used 13 vCPU-minutes."]}}